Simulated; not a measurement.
{"fragment": "CCHCHCHCHCO", "formula": "C6H4O", "face": "Rh(111)", "about": "Part of a network of reactions for the thermal atomic layer deposition of Rh on itself. The slab was cut from the crystal at rev-vdW-DF2's lattice (a = 3.811 Å), and is 6.6 Å thick, with its lowest 50% of atoms held. In rev-vdW-DF2's tests of this slab with Cl, CO and an adatom, a finer k-mesh than the energies' moved an energy of adsorption by up to 0.01 eV (0.6%), a wider cell (where the site was the same) by 0.04 eV (2.1%), and more held layers by 0.06 eV (3.0%), where the percentages are of those energies' mean size. The clean slab has no moment in rev-vdW-DF2, but r²SCAN+rVV10 has a magnetic state that is 3 meV an atom lower, which isn't used.", "method": "Plane-wave PAW DFT. rev-vdW-DF2 made the structures and vibrations, from starts that learned potentials proposed, and r²SCAN+rVV10, optB88-vdW and RPBE are single points on those structures. optB88-vdW is close kin to rev-vdW-DF2, so their agreement shows little, and RPBE has no dispersion, so it binds large fragments too weakly. A star marks what is adsorbed. Each fragment is alone in its cell on a clean face, where a film that grows is crowded and rough. Energies are electronic, with no zero-point energy unless they say so. The slab is Rh64, with its lowest 32 atoms held, in a cell of 1.01 nm² by 22.5 Å, with a dipole correction. Its k-mesh is 2×2 shifted for structures and 3×3 shifted for energies, which are extrapolated from a Gaussian smearing of 0.2 eV. Each energy had a search for lower electronic states. rev-vdW-DF2's also tested for a magnet, and the other methods have spin only where it found one. Free molecules and solids were relaxed in rev-vdW-DF2 too, in cells and meshes of their own, and each method has one cutoff for them and the slab. Atoms count as bonded within 1.22 times the sum of their covalent radii plus 0.1 Å, and hollows of different stacking aren't told apart. Wavenumbers are with the slab held still, so by the reduced mass the stretch of a bond to one of its atoms is too low, by up to about half where that atom is much the lighter.", "search": "The learned potential PET-MAD relaxed 112 starts, which were made by docking it at random sites. It then tried 96 changes to the lowest. Another learned potential relaxed 144 more starts. DFT relaxed 5 of the proposed structures.", "known_errors": ["Against 9 binding energies of H, O and small molecules on Ru, Rh and Ir, derived from measurements, the mean absolute error was 0.33 eV (29% of the mean size) in rev-vdW-DF2, 0.49 (43%) in r²SCAN+rVV10, 0.33 (29%) in optB88-vdW and 0.29 (25%) in RPBE. In rev-vdW-DF2, all of them were too strong. RPBE's error is mostly that of NH₃ and two alkanes, which it binds too weakly or not at all. In rev-vdW-DF2, 7 differences between them of over 0.2 eV (0.61 on average) were 25% off, and 100% had the right sign. So rev-vdW-DF2 missed our pass mark (0.2 eV and 25%, with differences under 50% off and 85% right in sign). Trends between faces are barely tested. No measured case had a halogen, a precursor or a large ligand, or was on Mo or a compound.", "A random 75 early fragments were searched again, about three times as hard and from another seed. In rev-vdW-DF2 that found a state over 0.1 eV lower (3% of a mean formation energy) in 6 of them, by at most 0.8 eV. The larger ones among them had had about 50 to 65 starts on PET-MAD, where later ones have 112."], "first_starts_that_became_something_else_on_PET-MAD": {"cyclo[C(O)CCHCHCHCH]*": 2, "CHCCHCHCHCO*": 2, "cyclo[CCHCHCHCHCO]*": 1}, "formation_energy_eV": {"reaction": "6 CH4(g) + H2O(g) → CCHCHCHCHCO* + 11 H2(g)", "rev-vdW-DF2": 5.58, "r²SCAN+rVV10": 6.12, "optB88-vdW": 5.69, "RPBE": 8.14, "range": "2.56 eV, 40% of their mean size (0.54 eV without RPBE)", "signs": "agree"}, "in_rev-vdW-DF2": {"bonded": "C to 3 Rh (×2); C to 1 Rh (×4); O to 1 Rh", "bonds_to_the_slab_Å": {"C1–Rh(s)": [1.97, 1.98, 2.05], "C2–Rh(s)": [2.19], "C4–Rh(s)": [2.26], "C6–Rh(s)": [2.16], "C8–Rh(s)": [2.2], "C10–Rh(s)": [2.05, 2.25, 2.43], "O11–Rh(s)": [2.11]}, "own_bonds_Å": {"C1–C2": 1.42, "C2–C4": 1.47, "C4–C6": 1.44, "C6–C8": 1.46, "C8–C10": 1.44, "C10–O11": 1.28}, "bader_charge_e": -0.74, "bader_charges_e": {"C1": -0.33, "C2": -0.05, "C4": -0.06, "C6": -0.05, "C8": -0.06, "C10": 0.59, "O11": -1.01}, "work_function_eV": {"clean": 5.43, "with_it": 4.8}, "d_band_centre_of_the_bonded_atoms_when_clean_eV": -1.77, "largest_move_of_a_slab_atom_Å": 0.21, "wavenumbers_cm-1": "134 173 204 265 316 337 358 392 445 466 496 512 555 606 766 776 804 816 860 943 984 1103 1162 1203 1292 1335 1376 1403 1411 3008 3016 3026 3035", "poses_and_their_eV_above_it_on_the_structures_mesh": [["C to 3 Rh (×2); C to 1 Rh (×4); O to 1 Rh", 0.0], ["C to 3 Rh (×2); C to 1 Rh (×4); O to 1 Rh", 0.1], ["C to 3 Rh; C to 1 Rh (×5)", 0.45], ["C to 3 Rh; C to 1 Rh (×5)", 0.5]], "structure_Å": "C1 0.00 0.00 1.29; C2 -1.12 -0.27 2.12; H3 -1.13 -1.16 2.77; C4 -2.27 0.63 2.24; H5 -3.14 0.12 2.67; C6 -2.39 2.06 2.25; H7 -3.33 2.42 2.69; C8 -1.36 3.09 2.20; H9 -1.48 3.94 2.89; C10 -0.04 2.85 1.68; O11 1.01 3.47 2.07; Rh(s) -1.35 -0.88 0.03; Rh(s) 1.39 -0.85 0.15; Rh(s) 0.08 1.56 0.09; Rh(s) -2.73 1.47 0.20; Rh(s) -1.35 3.82 0.12; Rh(s) 1.47 3.85 0.05"}, "run_times": ["a search for a fragment's poses with the learned potential PET-MAD (75 atoms): 733 s on 16 vCPUs (AMD EPYC).", "relaxations with a learned potential, and not DFT (75 atoms): 8 s on one shared H100.", "rev-vdW-DF2 relaxation of a slab, 6 runs (64 to 75 atoms): 27 to 210 s each on 16 vCPUs (AMD EPYC, Intel Xeon).", "rev-vdW-DF2 single point on a slab, with a search for lower electronic states, 3 runs (64 to 75 atoms): 21 to 637 s each on 16 vCPUs (AMD EPYC, Intel Xeon).", "r²SCAN+rVV10 single point on a slab, with a search for lower electronic states, 2 runs (64 to 75 atoms): 103 to 185 s each on 16 vCPUs (AMD EPYC).", "optB88-vdW single point on a slab, with a search for lower electronic states, 2 runs (64 to 75 atoms): 43 to 50 s each on 16 vCPUs (AMD EPYC).", "RPBE single point on a slab, with a search for lower electronic states, 2 runs (64 to 75 atoms): 26 to 78 s each on 16 vCPUs (AMD EPYC).", "rev-vdW-DF2 force constants of an adsorbate by finite differences in the DFT code, 2 runs (75 atoms): 654 to 1,236 s each on 16 vCPUs (Intel Xeon)."]}